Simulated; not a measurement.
{"formula": "La5SeS4", "space_group": "Immm", "property": "electric field gradients and quadrupole couplings", "method": {"name": "r²SCAN+rVV10", "program": "dft", "known_error": "In our tests on 74 crystals, 83 quadrupole couplings of various elements lay typically 10% from the measured ones, and within 25% four times in five, though small ones can be far off."}, "notes": ["The gradients are for atoms at rest. Vzz is the tensor's principal value of largest size. A coupling is the size of eQVzz/h, for the isotope's tabulated quadrupole moment Q (Stone, IAEA, INDC(NDS)-0833, 2021). A site's number counts its element's sites in the structure's order."], "caution": "Some of these results are doubtful; see the notes after them.", "values": {"sites": {"La1": {"Vzz_1e21_V_per_m2": -2.11, "asymmetry": 0.35, "Vzz_axis": "along b (towards a neighbouring Se)", "isotope": "139La", "quadrupole_coupling_size_MHz": 10.5, "highest_NQR_line_MHz": 2.22}, "La2": {"Vzz_1e21_V_per_m2": 1.08, "asymmetry": 0.59, "Vzz_axis": "along b (towards a neighbouring S)", "isotope": "139La", "quadrupole_coupling_size_MHz": 5.36, "highest_NQR_line_MHz": 1.11}, "La3": {"Vzz_1e21_V_per_m2": 0.37, "asymmetry": 0.76, "Vzz_axis": "along b (towards a neighbouring S)", "isotope": "139La", "quadrupole_coupling_size_MHz": 1.84, "highest_NQR_line_MHz": 0.369}, "Se": {"Vzz_1e21_V_per_m2": -1.86, "asymmetry": 0.24}, "S1": {"Vzz_1e21_V_per_m2": 0.13, "asymmetry": 0.61, "isotope": "33S", "quadrupole_coupling_size_MHz": 0.221, "highest_NQR_line_MHz": 0.117}, "S2": {"Vzz_1e21_V_per_m2": 0.37, "asymmetry": 0.13, "isotope": "33S", "quadrupole_coupling_size_MHz": 0.621, "highest_NQR_line_MHz": 0.311}}}, "structure": {"cell": {"a": 4.174, "b": 5.913, "c": 20.914}, "sites": [["La", "2a", 0, 0, 0], ["La", "4i", 0, 0, 0.1997], ["La", "4i", 0, 0, 0.3953], ["Se", "2d", 0.5, 0, 0.5], ["S", "4j", 0.5, 0, 0.1001], ["S", "4j", 0.5, 0, 0.2981]], "relaxed_in": "r²SCAN+rVV10", "starting_structure": "a calculated one from the Alexandria database"}, "ground_state": {"method": "r²SCAN+rVV10", "program": "dft", "energy_above_hull_meV_per_atom": 7, "magnetic_order": "none"}, "notes_on_the_results": {"notes": ["At Se, S1 and S2, a coarser mesh of k-points may change the gradient by up to a quarter, or by 0.04 × 10²¹ V/m² where it is small."]}, "run_times": {"this_property": ["r²SCAN+rVV10 single point with electric field gradients, 2 runs (10 atoms): 15 s (675 k-points) and 27 s (1,620 k-points) on 16 vCPUs (AMD EPYC)."]}}